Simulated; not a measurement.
{"formula": "K3Na2LiTeO6", "space_group": "Cc", "property": "electronic permittivity and Born charges", "method": {"name": "HSE06 perturbation theory, with the ions held, on the structure from r²SCAN", "program": "dft", "known_error": "In our tests of HSE06 on 19 crystals without moments, the electronic permittivity was typically 2% from the measured one, and at worst 35% too low."}, "notes": ["The indices and the reflectance, at normal incidence, hold well below the gap and above the vibrations, and the polarisability is by Clausius and Mossotti's relation. A single permittivity is a mean over directions, and the single index and the reflectance follow from the mean electronic permittivity. The principal indices are listed lowest first, and the birefringence is their spread.", "Tensors have x along a and y in the plane of a and b, and a Born tensor is that of the atom at its site's listed position, with a row for each direction of the field. An element's sites are numbered in the structure's order.", "The structure's stability wasn't tested in HSE06.", "The values leave out spin–orbit coupling.", "The remaining notes are on the crystal's structure and ground state.", "The gap in r²SCAN is typically 20 to 30% too narrow, by our tests."], "values": {"electronic_permittivity": 2.7, "refractive_index": 1.64, "principal_refractive_indices": [1.626, 1.646, 1.654], "birefringence": 0.028, "reflectance_below_the_gap": 0.059, "electronic_polarisability_Å3_per_formula_unit": 16.0, "electronic_permittivity_tensor": [[2.69, 0, 0.03], [0, 2.74, 0], [0.03, 0, 2.67]], "born_charges_e": [{"site": "K1", "mean": 1.2, "tensor": [[1.07, -0.01, -0.02], [0.01, 1.46, 0.2], [0, 0.23, 1.07]]}, {"site": "K2", "mean": 1.17, "tensor": [[1.14, -0.02, 0.04], [-0.03, 1.36, -0.02], [0.06, -0.01, 1.01]]}, {"site": "K3", "mean": 1.19, "tensor": [[1.04, -0.09, 0.02], [-0.06, 1.4, 0.13], [-0.01, 0.11, 1.13]]}, {"site": "Na1", "mean": 1.03, "tensor": [[1.1, -0.05, -0.12], [-0.03, 0.8, -0.03], [-0.11, -0.04, 1.19]]}, {"site": "Na2", "mean": 1.03, "tensor": [[1.11, -0.02, -0.1], [-0.05, 0.81, 0], [-0.11, 0.02, 1.19]]}, {"site": "Li", "mean": 0.89, "tensor": [[1.09, -0.04, 0.3], [-0.04, 0.69, 0], [0.31, -0.01, 0.89]]}, {"site": "Te", "mean": 4.41, "tensor": [[4.54, 0, 0.2], [0.01, 4.32, -0.06], [0.22, 0.02, 4.38]]}, {"site": "O1", "mean": -1.82, "tensor": [[-1.77, -0.39, 0.18], [-0.38, -2.05, 0.25], [0.16, 0.27, -1.64]]}, {"site": "O2", "mean": -1.84, "tensor": [[-2.14, 0.5, -0.1], [0.48, -1.84, -0.03], [-0.1, -0.01, -1.54]]}, {"site": "O3", "mean": -1.81, "tensor": [[-2.12, -0.45, -0.09], [-0.43, -1.85, 0.02], [-0.08, 0.04, -1.47]]}, {"site": "O4", "mean": -1.82, "tensor": [[-1.8, 0.44, 0.17], [0.39, -2.08, -0.25], [0.13, -0.29, -1.57]]}, {"site": "O5", "mean": -1.83, "tensor": [[-1.63, 0.03, -0.23], [0.08, -1.56, 0.26], [-0.23, 0.23, -2.29]]}, {"site": "O6", "mean": -1.81, "tensor": [[-1.61, 0.03, -0.24], [0.1, -1.47, 0.32], [-0.25, 0.24, -2.36]]}]}, "structure": {"cell": {"a": 9.238, "b": 11.909, "c": 6.761, "beta": 93.7}, "sites": [["K", "4a", 0, 0.0167, 0], ["K", "4a", 0.1476, 0.4598, 0.5343], ["K", "4a", 0.3294, 0.0485, 0.3464], ["Na", "4a", 0.0476, 0.2709, 0.8826], ["Na", "4a", 0.2443, 0.2854, 0.1854], ["Li", "4a", 0.1368, 0.2196, 0.5323], ["Te", "4a", 0.3892, 0.2426, 0.781], ["O", "4a", 0.0025, 0.3799, 0.1805], ["O", "4a", 0.0637, 0.1627, 0.2823], ["O", "4a", 0.2136, 0.1473, 0.7699], ["O", "4a", 0.2771, 0.3673, 0.878], ["O", "4a", 0.3323, 0.2874, 0.507], ["O", "4a", 0.4469, 0.1996, 0.0552]], "relaxed_in": "r²SCAN", "starting_structure": "a measured one from the Crystallography Open Database"}, "ground_state": {"method": "r²SCAN", "program": "dft", "energy_above_hull_meV_per_atom": 0, "magnetic_order": "none"}, "run_times": {"this_property": ["HSE06 single point (26 atoms, 8 k-points): 20 s on 16 vCPUs (Intel Xeon).", "HSE06 DFPT permittivity and Born charges with their ground state (26 atoms, 8 k-points): 5.4 min on 16 vCPUs (Intel Xeon).", "Together these used 92 vCPU-minutes."]}}